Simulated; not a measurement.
{"formula": "CaAu7Zn5", "space_group": "Imm2", "property": "electric field gradients and quadrupole couplings", "method": {"name": "r²SCAN", "program": "dft", "known_error": "These runs use's own PAW data, which differ from the ground state's."}, "notes": ["The gradients are for atoms at rest. Vzz is the tensor's principal value of largest size. A coupling is the size of eQVzz/h, for the isotope's tabulated quadrupole moment Q (Stone, IAEA, INDC(NDS)-0833, 2021). A site's number counts its element's sites in the structure's order.", "Spin–orbit coupling is left out, which can move the gradients at and beside Au. In our tests it moved some heavy elements' by next to nothing, and Bi's in Bi₂Se₃ by over half."], "caution": "Some of these results are doubtful; see the notes after them.", "values": {"sites": {"Ca": {"Vzz_1e21_V_per_m2": 0.55, "asymmetry": 0.75, "isotope": "43Ca", "quadrupole_coupling_size_MHz": 0.544, "highest_NQR_line_MHz": 0.11}, "Au1": {"Vzz_1e21_V_per_m2": 8.66, "asymmetry": 0.77, "Vzz_axis": "along c (along its bonds to Au and Ca)", "isotope": "197Au", "quadrupole_coupling_size_MHz": 115, "highest_NQR_line_MHz": 62.7}, "Au2": {"Vzz_1e21_V_per_m2": 10.1, "asymmetry": 0.37, "Vzz_axis": "along c (along its bonds to Au and Ca)", "isotope": "197Au", "quadrupole_coupling_size_MHz": 134, "highest_NQR_line_MHz": 68.4}, "Au3": {"Vzz_1e21_V_per_m2": -8.11, "asymmetry": 0.46, "Vzz_axis": "along b", "isotope": "197Au", "quadrupole_coupling_size_MHz": 107, "highest_NQR_line_MHz": 55.5}, "Au4": {"Vzz_1e21_V_per_m2": -13.7, "asymmetry": 0.37, "Vzz_axis": "at 31° to its shortest bond (to Zn)", "isotope": "197Au", "quadrupole_coupling_size_MHz": 181, "highest_NQR_line_MHz": 92.8}, "Au5": {"Vzz_1e21_V_per_m2": -7.24, "asymmetry": 0.39, "Vzz_axis": "at 30° to its shortest bond (to Zn)", "isotope": "197Au", "quadrupole_coupling_size_MHz": 95.7, "highest_NQR_line_MHz": 49.0}, "Zn1": {"Vzz_1e21_V_per_m2": 1.72, "asymmetry": 0.71, "isotope": "67Zn", "quadrupole_coupling_size_MHz": 5.08, "highest_NQR_line_MHz": 1.41}, "Zn2": {"Vzz_1e21_V_per_m2": 2.62, "asymmetry": 0.65, "isotope": "67Zn", "quadrupole_coupling_size_MHz": 7.73, "highest_NQR_line_MHz": 2.17}}}, "structure": {"cell": {"a": 5.286, "b": 9.243, "c": 9.085}, "sites": [["Ca", "2a", 0, 0, 0], ["Au", "2a", 0, 0, 0.3335], ["Au", "2a", 0, 0, 0.6586], ["Au", "2b", 0, 0.5, 0.2819], ["Au", "4d", 0, 0.3025, 0.5198], ["Au", "4d", 0, 0.3401, 0.0027], ["Zn", "2b", 0, 0.5, 0.7396], ["Zn", "8e", 0.248, 0.2501, 0.2627]], "relaxed_in": "r²SCAN", "starting_structure": "a calculated one from the Alexandria database"}, "ground_state": {"method": "r²SCAN", "program": "dft", "energy_above_hull_meV_per_atom": 11, "magnetic_order": "none"}, "notes_on_the_results": {"notes": ["At Au1, a coarser mesh of k-points changes the gradient by 10%.", "At Au4, a coarser mesh of k-points changes the gradient by 5%.", "At Au5, a coarser mesh of k-points changes the gradient by 11%.", "By Löwdin's projections in the DFT code, Au1's d orbitals hold 9.78 electrons, and dxy + dx²−y² − (dxz + dyz)/2 − dz² is −0.01, with z along the axis of Vzz; Au2's d orbitals hold 9.79 electrons, and dxy + dx²−y² − (dxz + dyz)/2 − dz² is 0.00, with z along the axis of Vzz; Au4's d orbitals hold 9.76 electrons, and dxy + dx²−y² − (dxz + dyz)/2 − dz² is +0.03, with z along the axis of Vzz. These counts move charge from anions to cations, so they compare only between sites with like neighbours, and to about 0.03 electron. A positive imbalance makes Vzz more positive, but uneven p orbitals, which aren't counted, often outweigh it.", "The gradient at Au1, Au2, Au3, Au4 and Au5 is less sure than the known error says. Those of linear gold(I) were 11 to 38% too small, and those of square-planar gold(III) up to 1.9 mm/s off, most of all where the measured one is near zero.", "At Ca, Zn1 and Zn2, a coarser mesh of k-points may change the gradient by up to a quarter, or by 0.04 × 10²¹ V/m² where it is small."]}, "run_times": {"this_property": ["r²SCAN single point with electric field gradients (13 atoms, 864 k-points): 62 s on 4 vCPUs (Intel Xeon).", "r²SCAN single point with electric field gradients on a coarser k-mesh as a check (13 atoms, 384 k-points): 94 s on 4 vCPUs (Intel Xeon).", "r²SCAN single point (13 atoms, 384 k-points): 26 s on 16 vCPUs (AMD EPYC).", "Together these used 17 vCPU-minutes."]}}